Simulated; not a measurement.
{"formula": "YZnTe2", "space_group": "Amm2", "property": "orbital make-up of the electronic states", "method": {"name": "r²SCAN+rVV10, with Löwdin's projections of the states", "program": "our DFT code", "known_error": "In our tests on 61 crystals, our DFT code and VASP agreed within 0.05 eV on a centre and 1 point on a share nine times in ten, but another choice of orbitals often changes a share by 10 to 60% of itself, and typically moves a centre by 0.1 eV, or by 0.3 for an early metal's d and 0.7 for a metal's p."}, "notes": ["Our DFT code projects the states on free atoms' orbitals, made orthogonal by Löwdin's method, and our own script averages over energy, so counts and shares are approximate.", "A shell's centre is the mean energy of the middle 80% of its filled states, over all its element's atoms, and its marks are the means around their 10% and 90% points. Its count includes its share of the bonds, so a formally empty shell has one too.", "In our tests against measurement (in arXiv:1505.05245 and arXiv:2007.11150), r²SCAN put the d states of Zn and Cd 1.6 to 3.2 eV too high.", "Energies are from the Fermi level, and states are counted down to −17 eV. A shell may have gaps between its marks, so its centre is a mean and needn't be a level. Weight in a distant band can pull a mark far out, and the centre too.", "Densities of states are of both spins, and are converged to about 5%, except beside narrow peaks and in dips. Those at the Fermi level are averaged over about 0.1 eV, so beside a steep edge they take in its tail.", "The rest of the states lies in shells that aren't named, such as most elements' outer s, or in no orbital, as between the atoms. Most metals' empty p shells aren't projected on, so their neighbours' counts and shares take in part of that weight.", "The d shell of Y is wide enough to take in part of the neighbours' states, so its weight in the filled states and at the Fermi level can be too high.", "These states are calculated without spin–orbit coupling, which would split Te 5p."], "structure": {"cell": {"a": 4.212, "b": 4.074, "c": 12.138}, "sites": [["Y", "2a", 0, 0, 0], ["Zn", "2b", 0.5, 0, 0.1984], ["Te", "2a", 0, 0, 0.694], ["Te", "2b", 0.5, 0, 0.4185]], "relaxed_in": "r²SCAN+rVV10", "starting_structure": "a calculated one from the Alexandria database"}, "values": {"filled_shells": {"Y 4d": {"electrons_per_atom": 2.2, "centre_eV": null, "lower_mark_eV": null, "upper_mark_eV": -0.9}, "Zn 3d": {"electrons_per_atom": 10.0, "centre_eV": -7.53, "lower_mark_eV": -7.6, "upper_mark_eV": -7.4}, "Te 5s": {"electrons_per_atom": 1.8, "centre_eV": -11.76, "lower_mark_eV": -12.4, "upper_mark_eV": -9.3}, "Te 5p": {"electrons_per_atom": 4.7, "centre_eV": -3.25, "lower_mark_eV": -5.5, "upper_mark_eV": -1.5}}, "states_at_the_fermi_level_per_eV_per_atom": 0.2, "mean_states_per_eV_per_atom_in_ranges_from_the_fermi_level": {"−1.5 to 0 eV": 0.25, "−0.3 to 0 eV": 0.18, "0 to 0.3 eV": 0.23, "0 to 1.5 eV": 0.22}, "shares_at_the_fermi_level_percent": {"Y 4d": 39, "Te 5p": 31, "Te 5s": 1, "Zn 3d": 1, "the rest": 28}, "states_at_the_fermi_level_per_eV_per_atom_of_its_element": {"Y 4d": 0.31, "Zn 3d": 0.005, "Te 5s": 0.004, "Te 5p": 0.12}}, "ground_state": {"method": "r²SCAN+rVV10", "program": "our DFT code", "energy_above_hull_meV_per_atom": 109, "magnetic_order": "none"}, "notes_on_the_results": {"notes": ["Part of Y 4d lies far down, among the s bands, which pull its lower mark down to −9.3 eV, and can pull its centre too, which comes out at −3.19 eV, so neither is given as a value.", "Within 1.5 eV of the Fermi level the density of states, per eV and atom and averaged over about 0.1 eV, is highest (0.66) at the lower end of that range. Within 1.5 eV of the Fermi level it is lowest (0.085) at +1.00 eV."]}, "run_times": {"this_property": ["Our DFT code, r²SCAN+rVV10 single point with density of states (4 atoms, 9×9×9 k-mesh, 4,624-point k-mesh for the density of states): 16 s on 16 vCPUs (AMD EPYC)."]}}